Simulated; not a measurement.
{"formula": "Ni9SbAs2", "space_group": "P4/mmm", "property": "Bader charges", "method": {"name": "r²SCAN, with Bader's analysis of the density", "program": "our DFT code", "known_error": "In our tests on over 100 crystals, our DFT code's and VASP's mean charges of an element differed by 0.01 e in the median, and by about 0.3 e at most, in perchlorates, where our DFT code's match a calculation with all the electrons."}, "notes": ["Sites are numbered by element in the order of the structure's list, and are given only where an element's atoms differ by 0.05 e or more.", "A Bader charge is not an oxidation state: in a salt it's usually smaller, and in an alloy it also counts how the atoms share the space.", "Our own script averages the atoms' charges, and gives any maximum of the density on a bond between two like atoms of a non-metal or metalloid to those atoms.", "Electrons between the atoms, as in an electride, count as an atom's unless the density has a maximum there.", "The values leave out spin–orbit coupling."], "caution": "The crystal's structure or ground state is in some doubt; see the notes after the results.", "values": {"mean_charges_e": {"Ni": 0.01, "Sb": 0.31, "As": -0.21}, "charges_of_unlike_sites_e": {"Ni1": -0.12, "Ni2": 0.07, "Ni3": 0.07, "Ni4": -0.01}, "mean_basin_volumes_Å3": {"Ni": 10.7, "Sb": 16.0, "As": 14.3}}, "structure": {"cell": {"a": 3.617, "c": 10.762}, "sites": [["Ni", "1a", 0, 0, 0], ["Ni", "2e", 0, 0.5, 0.5], ["Ni", "2g", 0, 0, 0.3387], ["Ni", "4i", 0, 0.5, 0.1766], ["Sb", "1c", 0.5, 0.5, 0], ["As", "2h", 0.5, 0.5, 0.337]], "relaxed_in": "r²SCAN", "starting_structure": "a calculated one from the Alexandria database"}, "ground_state": {"method": "r²SCAN", "program": "our DFT code", "energy_above_hull_meV_per_atom": 72, "magnetic_order": "ferromagnetic", "kind_of_order_is_decided_in_this_method": false}, "notes_on_the_results": {"notes": ["The remaining notes are on the crystal's structure and ground state.", "The magnetic order is undecided, since the lowest states are too close to rank with confidence. DFT often gives a metal weak moments that the real one lacks, so this one's may not be real."]}, "run_times": {"this_property": ["Our DFT code, r²SCAN single point with Bader charges (12 atoms, 588 k-points, spin-polarised): 48 s on 16 vCPUs (AMD EPYC)."]}}